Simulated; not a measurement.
{"formula": "Mg8Cu2Au", "space_group": "C2/m", "property": "Bader charges", "method": {"name": "r²SCAN, with Bader's analysis of the density", "program": "our DFT code", "known_error": "In our tests on over 100 crystals, our DFT code's and VASP's mean charges of an element differed by 0.01 e in the median, and by about 0.3 e at most, in perchlorates, where our DFT code's match a calculation with all the electrons."}, "notes": ["Sites are numbered by element in the order of the structure's list, and are given only where an element's atoms differ by 0.05 e or more.", "A Bader charge is not an oxidation state: in a salt it's usually smaller, and in an alloy it also counts how the atoms share the space.", "Our own script averages the atoms' charges, and gives any maximum of the density on a bond between two like atoms of a non-metal or metalloid to those atoms.", "Electrons between the atoms, as in an electride, count as an atom's unless the density has a maximum there.", "The values leave out spin–orbit coupling."], "values": {"mean_charges_e": {"Mg": 1.4, "Cu": -3.71, "Au": -3.78}, "charges_of_unlike_sites_e": {"Mg1": 1.38, "Mg2": 1.43, "Mg3": 1.39, "Mg4": 1.41}, "mean_basin_volumes_Å3": {"Mg": 8.0, "Cu": 46.4, "Au": 50.9}}, "structure": {"cell": {"a": 15.239, "b": 4.515, "c": 6.549, "beta": 112.79}, "sites": [["Mg", "4i", 0.1027, 0, 0.452], ["Mg", "4i", 0.1709, 0, 0.9412], ["Mg", "4i", 0.3107, 0, 0.7229], ["Mg", "4i", 0.4751, 0, 0.2305], ["Cu", "4i", 0.3197, 0, 0.3239], ["Au", "2a", 0, 0, 0]], "relaxed_in": "r²SCAN", "starting_structure": "a calculated one from the Alexandria database"}, "ground_state": {"method": "r²SCAN", "program": "our DFT code", "energy_above_hull_meV_per_atom": 58, "magnetic_order": "none"}, "run_times": {"this_property": ["Our DFT code, r²SCAN single point with Bader charges (11 atoms, 480 k-points): 18 s on 16 vCPUs (AMD EPYC)."]}}